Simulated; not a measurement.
{"material": "VCoSi on Si(111)", "family": "metallic compounds on silicon and germanium", "design": {"semiconductor": "Si", "face": "(111)", "contact": "VCoSi"}, "name": "VCoSi on Si(111)", "semiconductor": "Si", "semiconductor_face": "(111)", "contact": "VCoSi", "contact_structure": "relaxed from COD 8102916", "contact_space_group": "Pnma", "spin": "none, so any magnetic order is left out", "terminating_element": null, "segregated_element": null, "method": "Periodic cells of alternating semiconductor and contact, each with two interfaces and its own orientation of the contact, which takes the strain. The learned potential PET-MAD chose each cell's endings and arrangement. Our DFT code then relaxed all but the semiconductor's middle in r²SCAN (PAW, 480 eV). A barrier joins r²SCAN's Fermi level to the bulk's HSE06 band edges through the electrostatic potential in that middle, with spin–orbit coupling in the valence edge. It and the interface energy are means of the cell's two interfaces. The interface energy is against the bulk semiconductor and the strained contact, whose strain energy is the learned potential's, at the chemical potentials given, and against the pure element for any added atoms. A relaxation has settled once its forces are under 0.12 eV/Å and the next step promises under 0.03 eV, or once they are under 0.35 eV/Å and two steps have gained under 0.03 eV.", "check_against_measurements": {"summary": "This method failed its comparison with measurements on such contacts. Against published barriers of 12 compound contacts on Si and Ge, half of them sputtered nitrides and most with one reading, it was 0.30 eV off (root mean square). The difference between two contacts was 0.36 eV off, which is worse than the 0.26 eV of predicting none, and had the right sign in only 7 of 18 pairs that differ by 0.2 eV or more. Three of the nitrides, including the worst miss, had an amorphous layer at the interface, which the calculation lacks, but it fails without them too. SiGe and interface energies are unchecked. So these values are this method's, and aren't known to be a real contact's.", "properties": {}}, "notes": ["every interface is clean and at 0 K; the search lets the outer 3 to 4 Å of each crystal mix, which for a reactive metal can take up most or all of the contact, as that may be only 11 Å thick", "the search is short and can miss the lowest arrangement, and the barriers have no image lowering or band bending", "the k-mesh is shifted to leave out the zone's centre, so states at a band's very edge aren't sampled; a negative barrier means that the Fermi level lies in the band, and its size is rough", "VASP supplied the band edges' small steps from the k-mesh to the true extrema, and the spin–orbit shift"], "electron_barrier_eV": 0.61, "hole_barrier_eV": 0.51, "hse06_band_gap_eV": 1.12, "interface_energy_J_per_m2": 1.4, "values_are": "means over the cells", "cells_without_a_result": 0, "barrier_standard_error_eV": 0.07, "barrier_standard_error_is": "from the 0.14 eV by which such a contact's cells usually scatter", "chemical_potentials_against_the_elements_eV": {"Si": 0.0, "V": -0.83, "Co": -0.83}, "cells": [{"contact_face": "(010)", "contact_strains_percent": [-1.6, -2.6], "area_angstrom2": 76.9, "formula": "Co37Si125V36", "electron_barrier_eV": 0.66, "hole_barrier_eV": 0.45, "interface_energy_J_per_m2": 1.45, "depth_of_the_deepest_atom_whose_bonding_differs_from_the_bulks_angstrom": 6.3, "k_mesh": [4, 2, 1], "largest_force_eV_per_angstrom": 0.114, "relaxation_settled": true, "thickest_mixed_layer_angstrom": 0.5, "contact_atoms": 109, "contact_atoms_over_3.6_angstrom_from_the_semiconductors": 71, "structure_from_the_learned_potential": {"lattice_angstrom": [[0.0, 6.662, 0.0], [-11.539, 0.0, 0.0], [2.992, 2.618, 38.926]], "species": ["Co", "V", "Co", "Co", "V", "V", "Co", "V", "Si", "Si", "Si", "Si", "Si", "Si", "Si", "V", "V", "V", "Co", "Si", "V", "Co", "Co", "Co", "Si", "Si", "Si", "Si", "Si", "Co", "Si", "Si", "Si", "Si", "Si", "Si", "Si", "Si", "Si", "Si", "Si", "Si", "Si", "Si", "Si", "Si", "Si", "Si", "Si", "Si", "Si", "Si", "Si", "Si", "Si", "Si", "Si", "Si", "Si", "Si", "Si", "Si", "Si", "Si", "Si", "Si", "Si", "Si", "Si", "Si", "Si", "Si", "Si", "Si", "Si", "Si", "Si", "Si", "Si", "Si", "Si", "Si", "Si", "Si", "Si", "Si", "Si", "Si", "Si", "Si", "Si", "Si", "Si", "Si", "Si", "Si", "Si", "Si", "Si", "Si", "Si", "Si", "Si", "Si", "Si", "Si", "Si", "Si", "Si", "Si", "Si", "Si", "Si", "Si", "Co", "Co", "Si", "Si", "Co", "V", "V", "V", "Si", "Co", "V", "Si", "Si", "Co", "Co", "Si", "Si", "Si", "V", "V", "V", "Co", "Co", "V", "V", "V", "V", "V", "Co", "Co", "Si", "Si", "Co", "Co", "Si", "Si", "Si", "Si", "Co", "Co", "Co", "Co", "Si", "Si", "V", "V", "V", "V", "V", "V", "V", "V", "Co", "Co", "Si", "Si", "Co", "Co", "Si", "Si", "Si", "Si", "Co", "Co", "Co", "Co", "Si", "Si", "V", "V", "V", "V", "V", "V", "V", "V", "Co", "Co", "Si", "Si", "Co", "Co", "Si", "Si"], "cartesian_positions_angstrom": [[-10.614, 3.284, -14.224], [-9.916, 5.854, -14.234], [-4.932, 3.311, -14.208], [-7.743, 0.838, -14.178], [-4.093, 5.855, -14.156], [-1.277, 5.013, -14.147], [-1.969, 0.894, -14.134], [-7.017, 4.944, -14.144], [-11.308, 1.184, -14.101], [-8.441, 2.94, -14.111], [-5.564, 1.145, -14.038], [-2.748, 3.072, -13.989], [-11.108, 4.456, -12.516], [-8.279, 6.321, -12.474], [-5.243, 4.546, -12.424], [-1.053, 2.534, -12.362], [-6.758, 2.541, -12.329], [-3.96, 1.674, -12.289], [-8.924, 4.189, -12.306], [-2.433, 6.447, -12.278], [-9.7, 1.625, -12.264], [-0.258, 6.623, -12.262], [-6.09, 6.621, -12.088], [-3.146, 4.294, -11.885], [-7.08, 4.765, -11.021], [-10.056, 5.934, -10.942], [-1.175, 4.831, -10.868], [-4.218, 6.336, -10.772], [-4.996, 3.078, -10.538], [-10.665, 3.613, -10.455], [-7.491, 0.818, -10.513], [-8.526, 2.929, -10.461], [-11.542, 1.388, -10.455], [-2.566, 2.583, -10.445], [-0.153, 4.52, -8.557], [-3.905, 6.59, -8.365], [-0.034, 0.226, -8.379], [-9.562, 3.327, -8.35], [-7.71, 0.103, -8.266], [-5.7, 3.347, -8.266], [-2.099, 3.226, -8.233], [-7.679, 4.497, -7.536], [-5.746, 1.121, -7.47], [-1.999, 1.049, -7.433], [-9.648, 1.158, -7.426], [-3.868, 4.464, -7.406], [-5.77, 1.11, -5.104], [-7.693, 4.442, -5.104], [-1.923, 1.11, -5.104], [-3.846, 4.442, -5.104], [-9.616, 1.11, -5.104], [0.0, 4.442, -5.104], [-3.846, 2.221, -4.318], [-5.77, 5.552, -4.318], [0.0, 2.221, -4.318], [-1.923, 5.552, -4.318], [-7.693, 2.221, -4.318], [-9.616, 5.552, -4.318], [-3.846, 2.221, -1.963], [-5.77, 5.552, -1.963], [0.0, 2.221, -1.963], [-1.923, 5.552, -1.963], [-7.693, 2.221, -1.963], [-9.616, 5.552, -1.963], [-1.923, 3.331, -1.178], [-3.846, 6.662, -1.178], [-9.616, 3.331, -1.178], [0.0, 6.662, -1.178], [-5.77, 3.331, -1.178], [-7.693, 6.662, -1.178], [-1.923, 3.331, 1.178], [-3.846, 6.662, 1.178], [-9.616, 3.331, 1.178], [0.0, 6.662, 1.178], [-5.77, 3.331, 1.178], [-7.693, 6.662, 1.178], [0.0, 4.442, 1.963], [-1.923, 1.11, 1.963], [-7.693, 4.442, 1.963], [-9.616, 1.11, 1.963], [-3.846, 4.442, 1.963], [-5.77, 1.11, 1.963], [0.0, 4.442, 4.318], [-1.923, 1.11, 4.318], [-7.693, 4.442, 4.318], [-9.616, 1.11, 4.318], [-3.846, 4.442, 4.318], [-5.77, 1.11, 4.318], [-9.616, 5.552, 5.104], [0.0, 2.221, 5.104], [-5.77, 5.552, 5.104], [-7.693, 2.221, 5.104], [-1.923, 5.552, 5.104], [-3.846, 2.221, 5.104], [-3.867, 2.237, 7.409], [-9.605, 5.528, 7.426], [-5.74, 5.58, 7.464], [-7.681, 2.201, 7.555], [-1.985, 5.618, 7.462], [-5.714, 3.365, 8.283], [-9.657, 3.325, 8.262], [-7.682, 6.604, 8.281], [-2.0, 3.391, 8.189], [0.009, 6.576, 8.248], [-3.897, 0.11, 8.363], [-0.048, 2.194, 7.509], [-7.834, 3.659, 10.415], [-2.458, 4.01, 10.402], [-4.961, 3.695, 10.524], [0.272, 5.804, 10.466], [-7.478, 5.987, 10.546], [-10.277, 3.639, 10.524], [-4.265, 0.38, 10.759], [-1.215, 1.904, 10.909], [-3.182, 2.485, 12.024], [-6.012, 6.708, 12.154], [-5.406, 2.129, 12.192], [-8.183, 0.748, 12.2], [-8.844, 2.82, 12.202], [-6.601, 4.272, 12.373], [-3.843, 5.057, 12.235], [-9.504, 5.319, 12.24], [-2.423, 0.322, 12.219], [-0.242, 0.173, 12.285], [-0.898, 4.247, 12.232], [-10.906, 2.174, 12.28], [-2.587, 3.753, 13.941], [-7.636, 6.046, 14.004], [-4.759, 3.4, 14.001], [-5.429, 5.61, 14.032], [-8.362, 3.924, 14.047], [0.337, 5.573, 14.027], [-6.948, 1.865, 14.071], [-4.032, 0.954, 14.059], [-1.155, 1.796, 14.0], [-1.865, 5.904, 14.053], [-10.535, 3.46, 14.037], [-9.789, 0.929, 14.096], [-3.774, 5.137, 15.792], [-9.558, 5.194, 15.849], [-0.923, 4.255, 15.801], [-6.666, 4.265, 15.787], [-0.199, 6.778, 15.824], [-5.948, 6.783, 15.838], [-11.047, 2.244, 15.828], [-5.259, 2.242, 15.836], [-3.072, 2.642, 15.814], [-8.854, 2.658, 15.823], [-2.374, 0.515, 15.823], [-8.125, 0.533, 15.847], [0.304, 5.563, 17.618], [-5.444, 5.552, 17.616], [-10.517, 3.452, 17.618], [-4.742, 3.442, 17.621], [-1.872, 5.972, 17.619], [-7.625, 5.976, 17.626], [-2.565, 3.855, 17.617], [-8.327, 3.864, 17.615], [-9.813, 0.922, 17.61], [-4.038, 0.915, 17.624], [-1.158, 1.836, 17.623], [-6.923, 1.847, 17.627], [-3.78, 5.167, 19.416], [-9.559, 5.177, 19.401], [-0.901, 4.249, 19.413], [-6.671, 4.245, 19.419], [-0.188, 6.771, 19.419], [-5.961, 6.769, 19.411], [-11.026, 2.231, 19.406], [-5.256, 2.227, 19.414], [-3.072, 2.647, 19.416], [-8.847, 2.656, 19.413], [-2.367, 0.526, 19.412], [-8.144, 0.536, 19.41], [0.318, 5.555, 21.224], [-5.448, 5.551, 21.206], [-10.525, 3.448, 21.203], [-4.733, 3.443, 21.201], [-1.858, 5.975, 21.206], [-7.637, 5.973, 21.194], [-2.55, 3.863, 21.219], [-8.353, 3.873, 21.212], [-9.824, 0.92, 21.196], [-4.041, 0.906, 21.185], [-1.152, 1.841, 21.197], [-6.932, 1.848, 21.209], [-3.77, 5.164, 23.022], [-9.588, 5.162, 23.066], [-0.904, 4.265, 23.074], [-6.663, 4.221, 22.988], [-0.2, 6.767, 23.027], [-5.963, 6.752, 22.993], [-11.03, 2.246, 22.992], [-5.232, 2.202, 22.969], [-3.065, 2.664, 23.015], [-8.859, 2.653, 22.999], [-2.376, 0.554, 22.971], [-8.166, 0.521, 22.969]]}, "structure_relaxed_in_r2scan": {"lattice_angstrom": [[0.0, 6.662, 0.0], [-11.539, 0.0, 0.0], [2.979, 2.637, 38.933]], "species": ["Co", "V", "Co", "Co", "V", "V", "Co", "V", "Si", "Si", "Si", "Si", "Si", "Si", "Si", "V", "V", "V", "Co", "Si", "V", "Co", "Co", "Co", "Si", "Si", "Si", "Si", "Si", "Co", "Si", "Si", "Si", "Si", "Si", "Si", "Si", "Si", "Si", "Si", "Si", "Si", "Si", "Si", "Si", "Si", "Si", "Si", "Si", "Si", "Si", "Si", "Si", "Si", "Si", "Si", "Si", "Si", "Si", "Si", "Si", "Si", "Si", "Si", "Si", "Si", "Si", "Si", "Si", "Si", "Si", "Si", "Si", "Si", "Si", "Si", "Si", "Si", "Si", "Si", "Si", "Si", "Si", "Si", "Si", "Si", "Si", "Si", "Si", "Si", "Si", "Si", "Si", "Si", "Si", "Si", "Si", "Si", "Si", "Si", "Si", "Si", "Si", "Si", "Si", "Si", "Si", "Si", "Si", "Si", "Si", "Si", "Si", "Si", "Co", "Co", "Si", "Si", "Co", "V", "V", "V", "Si", "Co", "V", "Si", "Si", "Co", "Co", "Si", "Si", "Si", "V", "V", "V", "Co", "Co", "V", "V", "V", "V", "V", "Co", "Co", "Si", "Si", "Co", "Co", "Si", "Si", "Si", "Si", "Co", "Co", "Co", "Co", "Si", "Si", "V", "V", "V", "V", "V", "V", "V", "V", "Co", "Co", "Si", "Si", "Co", "Co", "Si", "Si", "Si", "Si", "Co", "Co", "Co", "Co", "Si", "Si", "V", "V", "V", "V", "V", "V", "V", "V", "Co", "Co", "Si", "Si", "Co", "Co", "Si", "Si"], "cartesian_positions_angstrom": [[-10.588, 3.285, -14.21], [-9.92, 5.84, -14.246], [-4.842, 3.346, -14.12], [-7.708, 0.819, -14.159], [-4.097, 5.858, -14.153], [-1.265, 5.01, -14.129], [-1.941, 0.851, -14.119], [-7.016, 4.946, -14.125], [-11.294, 1.197, -14.109], [-8.421, 2.923, -14.116], [-5.541, 1.185, -14.042], [-2.674, 3.019, -14.02], [-11.097, 4.446, -12.508], [-8.298, 6.302, -12.476], [-5.287, 4.587, -12.383], [-1.053, 2.506, -12.317], [-6.775, 2.541, -12.325], [-3.909, 1.676, -12.294], [-8.925, 4.179, -12.3], [-2.421, 6.421, -12.271], [-9.683, 1.616, -12.253], [-0.24, 6.616, -12.279], [-6.107, 6.664, -12.091], [-3.181, 4.28, -11.954], [-7.105, 4.776, -10.96], [-10.063, 5.949, -10.912], [-1.196, 4.786, -10.891], [-4.23, 6.375, -10.792], [-5.022, 3.022, -10.542], [-10.672, 3.63, -10.422], [-7.489, 0.847, -10.502], [-8.533, 2.942, -10.458], [-11.524, 1.384, -10.453], [-2.573, 2.613, -10.454], [-0.146, 4.518, -8.507], [-3.916, 6.595, -8.375], [-0.042, 0.223, -8.375], [-9.559, 3.341, -8.329], [-7.725, 0.104, -8.262], [-5.717, 3.34, -8.274], [-2.11, 3.256, -8.238], [-7.672, 4.5, -7.53], [-5.758, 1.116, -7.46], [-2.01, 1.066, -7.441], [-9.649, 1.164, -7.423], [-3.89, 4.468, -7.409], [-5.77, 1.11, -5.104], [-7.693, 4.442, -5.104], [-1.923, 1.11, -5.104], [-3.846, 4.442, -5.104], [-9.616, 1.11, -5.104], [0.0, 4.442, -5.104], [-3.846, 2.221, -4.318], [-5.77, 5.552, -4.318], [0.0, 2.221, -4.318], [-1.923, 5.552, -4.318], [-7.693, 2.221, -4.318], [-9.616, 5.552, -4.318], [-3.846, 2.221, -1.963], [-5.77, 5.552, -1.963], [0.0, 2.221, -1.963], [-1.923, 5.552, -1.963], [-7.693, 2.221, -1.963], [-9.616, 5.552, -1.963], [-1.923, 3.331, -1.178], [-3.846, 6.662, -1.178], [-9.616, 3.331, -1.178], [0.0, 6.662, -1.178], [-5.77, 3.331, -1.178], [-7.693, 6.662, -1.178], [-1.923, 3.331, 1.178], [-3.846, 6.662, 1.178], [-9.616, 3.331, 1.178], [0.0, 6.662, 1.178], [-5.77, 3.331, 1.178], [-7.693, 6.662, 1.178], [0.0, 4.442, 1.963], [-1.923, 1.11, 1.963], [-7.693, 4.442, 1.963], [-9.616, 1.11, 1.963], [-3.846, 4.442, 1.963], [-5.77, 1.11, 1.963], [0.0, 4.442, 4.318], [-1.923, 1.11, 4.318], [-7.693, 4.442, 4.318], [-9.616, 1.11, 4.318], [-3.846, 4.442, 4.318], [-5.77, 1.11, 4.318], [-9.616, 5.552, 5.104], [0.0, 2.221, 5.104], [-5.77, 5.552, 5.104], [-7.693, 2.221, 5.104], [-1.923, 5.552, 5.104], [-3.846, 2.221, 5.104], [-3.902, 2.242, 7.415], [-9.626, 5.524, 7.423], [-5.763, 5.577, 7.466], [-7.715, 2.2, 7.534], [-1.994, 5.603, 7.46], [-5.763, 3.362, 8.298], [-9.693, 3.309, 8.233], [-7.704, 6.598, 8.282], [-2.016, 3.368, 8.192], [-0.013, 6.571, 8.26], [-3.91, 0.104, 8.363], [-0.07, 2.179, 7.487], [-7.737, 3.652, 10.428], [-2.422, 4.02, 10.405], [-4.972, 3.7, 10.531], [0.258, 5.776, 10.478], [-7.53, 6.0, 10.557], [-10.225, 3.611, 10.508], [-4.264, 0.395, 10.768], [-1.192, 1.937, 10.92], [-3.181, 2.494, 12.022], [-6.009, 6.705, 12.172], [-5.396, 2.128, 12.209], [-8.186, 0.758, 12.215], [-8.83, 2.839, 12.214], [-6.566, 4.287, 12.382], [-3.821, 5.061, 12.198], [-9.501, 5.329, 12.217], [-2.405, 0.336, 12.223], [-0.211, 0.157, 12.303], [-0.884, 4.269, 12.217], [-10.888, 2.181, 12.295], [-2.561, 3.778, 13.943], [-7.603, 6.049, 14.009], [-4.724, 3.41, 13.993], [-5.393, 5.611, 14.045], [-8.338, 3.931, 14.056], [0.355, 5.582, 14.043], [-6.931, 1.856, 14.092], [-4.02, 0.972, 14.076], [-1.142, 1.802, 13.997], [-1.846, 5.922, 14.055], [-10.504, 3.479, 14.049], [-9.784, 0.958, 14.109], [-3.758, 5.142, 15.81], [-9.544, 5.187, 15.866], [-0.909, 4.275, 15.812], [-6.652, 4.288, 15.8], [-0.196, 6.786, 15.835], [-5.957, 6.796, 15.84], [-11.05, 2.258, 15.834], [-5.255, 2.264, 15.842], [-3.075, 2.65, 15.807], [-8.853, 2.668, 15.834], [-2.368, 0.518, 15.831], [-8.131, 0.532, 15.852], [0.322, 5.569, 17.629], [-5.424, 5.567, 17.623], [-10.496, 3.454, 17.628], [-4.725, 3.45, 17.634], [-1.848, 5.979, 17.634], [-7.604, 5.982, 17.633], [-2.547, 3.854, 17.622], [-8.308, 3.864, 17.627], [-9.816, 0.937, 17.616], [-4.034, 0.936, 17.622], [-1.156, 1.829, 17.63], [-6.918, 1.84, 17.63], [-3.766, 5.163, 19.426], [-9.544, 5.169, 19.414], [-0.888, 4.268, 19.424], [-6.652, 4.263, 19.426], [-0.197, 6.777, 19.429], [-5.963, 6.777, 19.421], [-11.035, 2.241, 19.416], [-5.257, 2.233, 19.426], [-3.077, 2.653, 19.426], [-8.854, 2.655, 19.422], [-2.374, 0.528, 19.425], [-8.146, 0.535, 19.419], [0.33, 5.572, 21.234], [-5.43, 5.563, 21.215], [-10.508, 3.456, 21.213], [-4.717, 3.449, 21.218], [-1.843, 5.982, 21.23], [-7.614, 5.974, 21.204], [-2.531, 3.859, 21.23], [-8.333, 3.865, 21.216], [-9.821, 0.942, 21.202], [-4.036, 0.924, 21.206], [-1.152, 1.826, 21.218], [-6.928, 1.835, 21.223], [-3.762, 5.159, 23.022], [-9.564, 5.156, 23.034], [-0.89, 4.282, 23.083], [-6.652, 4.227, 22.991], [-0.207, 6.78, 23.052], [-5.97, 6.762, 23.005], [-11.036, 2.255, 23.005], [-5.234, 2.216, 22.987], [-3.068, 2.662, 23.037], [-8.867, 2.654, 23.014], [-2.386, 0.538, 23.011], [-8.178, 0.518, 22.978]]}}, {"contact_face": "(100)", "contact_strains_percent": [-0.5, -5.3], "area_angstrom2": 89.7, "formula": "Co42Si142V32", "electron_barrier_eV": 0.65, "hole_barrier_eV": 0.47, "interface_energy_J_per_m2": 1.68, "rough_electron_barriers_at_the_semiconductors_upper_and_lower_faces_from_the_field_in_its_middle_eV": [0.6, 0.7], "k_mesh": [4, 2, 1], "largest_force_eV_per_angstrom": 0.113, "relaxation_settled": true, "thickest_mixed_layer_angstrom": 0.2, "contact_atoms": 114, "contact_atoms_over_3.6_angstrom_from_the_semiconductors": 73, "structure_from_the_learned_potential": {"lattice_angstrom": [[0.0, 6.662, 0.0], [-13.463, -3.331, 0.0], [6.622, 4.177, 36.765]], "species": ["Co", "Co", "Co", "Co", "V", "V", "V", "V", "V", "V", "V", "V", "Co", "Co", "Co", "Co", "Si", "Si", "Si", "Si", "Si", "Si", "Si", "Si", "Co", "Co", "Co", "Co", "Co", "Co", "Si", "Si", "Si", "Si", "Si", "Si", "Si", "Si", "Si", "Si", "Si", "Si", "Si", "Si", "Si", "Si", "Si", "Si", "Si", "Si", "Si", "Si", "Si", "Si", "Si", "Si", "Si", "Si", "Si", "Si", "Si", "Si", "Si", "Si", "Si", "Si", "Si", "Si", "Si", "Si", "Si", "Si", "Si", "Si", "Si", "Si", "Si", "Si", "Si", "Si", "Si", "Si", "Si", "Si", "Si", "Si", "Si", "Si", "Si", "Si", "Si", "Si", "Si", "Si", "Si", "Si", "Si", "Si", "Si", "Si", "Si", "Si", "Si", "Si", "Si", "Si", "Si", "Si", "Si", "Si", "Si", "Si", "Si", "Si", "Si", "Si", "Si", "Si", "Si", "Si", "Si", "Si", "Si", "Si", "Si", "Si", "Si", "Si", "Si", "Si", "Co", "Si", "Si", "Co", "Co", "Co", "Si", "Si", "Si", "Si", "Si", "Si", "Si", "Si", "Co", "Co", "Co", "Co", "V", "V", "V", "V", "V", "V", "V", "V", "Co", "Co", "Co", "Co", "Si", "Si", "Si", "Si", "Si", "Si", "Si", "Si", "Co", "Co", "Co", "Co", "V", "V", "V", "V", "V", "V", "V", "V", "Co", "Co", "Co", "Co", "Si", "Si", "Si", "Si", "Si", "Si", "Si", "Si", "Co", "Co", "Co", "Co", "V", "V", "V", "V", "V", "V", "V", "V", "Co", "Co", "Co", "Co", "Si", "Si", "Si", "Si", "Si", "Si", "Si", "Si"], "cartesian_positions_angstrom": [[-1.709, 3.972, -15.598], [-8.442, 3.99, -15.568], [-1.689, 0.603, -15.578], [-8.412, 0.638, -15.563], [-11.167, 0.652, -14.912], [-4.417, 4.012, -14.919], [-4.397, 0.567, -14.863], [-11.123, -2.67, -14.836], [-13.292, 2.317, -14.631], [-6.593, -1.034, -14.606], [-6.598, 2.293, -14.602], [-13.332, -1.007, -14.581], [-2.412, 2.318, -13.901], [-9.17, 2.247, -13.856], [-9.338, -0.907, -13.85], [-2.667, 5.544, -13.865], [-1.219, 4.078, -13.362], [-8.027, 4.09, -13.341], [-1.33, 0.516, -13.314], [-7.89, 0.557, -13.259], [-4.468, 2.33, -13.213], [-11.252, 2.263, -13.055], [-11.426, -0.91, -12.972], [-4.788, -1.105, -12.904], [-12.724, -2.722, -12.496], [-5.979, 3.656, -12.426], [-12.694, 0.821, -12.32], [-10.102, 3.988, -12.273], [-3.403, 0.603, -12.239], [-5.969, 0.932, -12.114], [-0.629, 2.328, -11.837], [-7.81, 2.39, -11.723], [-2.303, 5.425, -11.462], [-9.367, -0.73, -11.469], [-0.016, 5.884, -10.848], [-4.671, 2.434, -10.808], [-11.168, 0.655, -10.609], [-11.564, -2.205, -10.617], [-2.427, 3.194, -10.534], [-7.319, -0.139, -10.508], [-9.773, 2.661, -10.44], [-5.931, 4.636, -10.471], [-4.448, -0.126, -10.423], [0.034, 6.564, -8.446], [-11.509, 0.033, -8.312], [-5.735, 3.429, -8.344], [-11.55, -2.232, -7.55], [-9.574, 3.324, -8.199], [-1.935, 3.31, -8.24], [-7.661, 0.082, -8.206], [-3.87, 0.041, -8.161], [-1.865, 1.073, -7.516], [0.012, 4.42, -7.481], [-7.662, 4.492, -7.46], [-5.764, 1.209, -7.437], [-3.835, 4.463, -7.435], [-9.612, 1.119, -7.415], [-7.693, 4.442, -5.104], [-3.846, 4.442, -5.104], [-5.77, 1.11, -5.104], [0.0, 4.442, -5.104], [-1.923, 1.11, -5.104], [-9.616, 1.11, -5.104], [-11.539, -2.221, -5.104], [-5.77, -1.11, -4.318], [-1.923, 5.552, -4.318], [-3.846, 2.221, -4.318], [-11.539, 2.221, -4.318], [0.0, 2.221, -4.318], [-7.693, 2.221, -4.318], [-9.616, -1.11, -4.318], [-5.77, -1.11, -1.963], [-1.923, 5.552, -1.963], [-3.846, 2.221, -1.963], [-11.539, 2.221, -1.963], [0.0, 2.221, -1.963], [-7.693, 2.221, -1.963], [-9.616, -1.11, -1.963], [-3.846, 0.0, -1.178], [0.0, 6.662, -1.178], [-1.923, 3.331, -1.178], [-9.616, 3.331, -1.178], [-11.539, 0.0, -1.178], [-5.77, 3.331, -1.178], [-7.693, 0.0, -1.178], [-3.846, 0.0, 1.178], [0.0, 6.662, 1.178], [-1.923, 3.331, 1.178], [-9.616, 3.331, 1.178], [-11.539, 0.0, 1.178], [-5.77, 3.331, 1.178], [-7.693, 0.0, 1.178], [-1.923, 1.11, 1.963], [-11.539, -2.221, 1.963], [0.0, 4.442, 1.963], [-7.693, 4.442, 1.963], [-9.616, 1.11, 1.963], [-3.846, 4.442, 1.963], [-5.77, 1.11, 1.963], [-1.923, 1.11, 4.318], [-11.539, -2.221, 4.318], [0.0, 4.442, 4.318], [-7.693, 4.442, 4.318], [-9.616, 1.11, 4.318], [-3.846, 4.442, 4.318], [-5.77, 1.11, 4.318], [0.0, 2.221, 5.104], [-9.616, -1.11, 5.104], [-11.539, 2.221, 5.104], [-5.77, -1.11, 5.104], [-7.693, 2.221, 5.104], [-1.923, 5.552, 5.104], [-3.846, 2.221, 5.104], [-7.739, 2.174, 7.42], [-1.872, 5.482, 7.44], [-11.434, 2.227, 7.433], [-3.848, 2.227, 7.446], [-9.55, -1.135, 7.47], [-13.466, -1.07, 7.553], [-5.823, -1.062, 7.575], [-13.4, 3.303, 8.115], [-5.84, 3.325, 8.228], [-3.752, -0.04, 8.307], [-11.409, 0.008, 8.308], [-9.55, 3.336, 8.347], [-1.982, 3.31, 8.427], [-7.784, 0.045, 8.474], [-4.447, 4.764, 10.043], [-10.733, 1.523, 10.141], [-3.954, 1.5, 10.178], [-9.552, -0.389, 10.299], [-0.035, 6.544, 10.413], [-6.792, 3.137, 10.424], [-2.733, 3.328, 10.607], [-2.748, -0.355, 10.653], [-9.268, 3.198, 10.608], [-8.135, 1.233, 10.99], [-1.481, 1.588, 11.142], [-8.064, -1.69, 11.222], [-1.208, 4.696, 11.24], [-11.579, -0.355, 11.376], [-11.284, 3.353, 11.512], [-4.791, -0.192, 11.623], [-4.606, 3.148, 11.767], [-12.562, 1.57, 11.849], [-6.022, 1.538, 11.919], [-6.01, 4.75, 11.972], [-12.865, -1.933, 12.025], [-10.027, 1.432, 12.705], [-3.292, 1.43, 12.811], [-10.01, -1.783, 12.769], [-3.247, 4.855, 12.804], [-7.909, 3.118, 13.022], [-1.191, -0.182, 13.057], [-1.135, 3.128, 13.075], [-7.899, -0.144, 13.071], [-11.909, -0.191, 13.661], [-11.886, 3.15, 13.727], [-5.19, -0.192, 13.782], [-5.181, 3.156, 13.849], [-13.204, -1.861, 14.28], [-6.49, 1.489, 14.255], [-13.192, 1.489, 14.199], [-6.523, 4.81, 14.257], [-9.873, -0.168, 14.578], [-3.096, 3.155, 14.596], [-9.845, 3.146, 14.542], [-3.124, -0.193, 14.634], [-1.804, 1.474, 15.108], [-8.55, 1.484, 15.083], [-1.78, 4.817, 15.112], [-8.562, -1.843, 15.096], [-11.222, -1.853, 15.777], [-4.504, 1.49, 15.796], [-11.24, 1.489, 15.771], [-4.514, 4.807, 15.797], [0.003, 3.165, 16.062], [-6.742, 3.152, 16.097], [-0.0, 6.458, 16.076], [-6.738, -0.182, 16.086], [-9.41, -0.181, 16.799], [-2.673, 3.145, 16.818], [-9.416, 3.147, 16.786], [-2.671, -0.184, 16.832], [-1.365, 1.484, 17.337], [-8.114, 1.486, 17.325], [-1.372, 4.808, 17.347], [-8.116, -1.849, 17.334], [-11.477, -0.184, 17.589], [-4.74, 3.152, 17.612], [-11.478, 3.145, 17.589], [-4.749, -0.178, 17.602], [-12.769, -1.853, 18.129], [-6.046, 1.489, 18.133], [-12.77, 1.48, 18.131], [-6.046, 4.817, 18.129], [-10.108, -1.864, 18.839], [-3.369, 1.48, 18.855], [-10.105, 1.49, 18.838], [-3.367, 4.83, 18.853], [-1.125, 3.147, 19.157], [-7.869, 3.14, 19.146], [-1.131, -0.185, 19.154], [-7.848, -0.169, 19.13], [-11.917, -0.194, 19.829], [-5.182, 3.164, 19.844], [-11.904, 3.147, 19.833], [-5.171, -0.181, 19.84], [-13.225, -1.858, 20.361], [-6.462, 1.496, 20.368], [-13.201, 1.483, 20.366], [-6.503, 4.819, 20.35], [-9.843, -0.185, 20.616], [-3.122, 3.168, 20.652], [-9.849, 3.131, 20.673], [-3.109, -0.177, 20.682]]}, "structure_relaxed_in_r2scan": {"lattice_angstrom": [[0.0, 6.662, 0.0], [-13.463, -3.331, 0.0], [6.612, 4.188, 36.801]], "species": ["Co", "Co", "Co", "Co", "V", "V", "V", "V", "V", "V", "V", "V", "Co", "Co", "Co", "Co", "Si", "Si", "Si", "Si", "Si", "Si", "Si", "Si", "Co", "Co", "Co", "Co", "Co", "Co", "Si", "Si", "Si", "Si", "Si", "Si", "Si", "Si", "Si", "Si", "Si", "Si", "Si", "Si", "Si", "Si", "Si", "Si", "Si", "Si", "Si", "Si", "Si", "Si", "Si", "Si", "Si", "Si", "Si", "Si", "Si", "Si", "Si", "Si", "Si", "Si", "Si", "Si", "Si", "Si", "Si", "Si", "Si", "Si", "Si", "Si", "Si", "Si", "Si", "Si", "Si", "Si", "Si", "Si", "Si", "Si", "Si", "Si", "Si", "Si", "Si", "Si", "Si", "Si", "Si", "Si", "Si", "Si", "Si", "Si", "Si", "Si", "Si", "Si", "Si", "Si", "Si", "Si", "Si", "Si", "Si", "Si", "Si", "Si", "Si", "Si", "Si", "Si", "Si", "Si", "Si", "Si", "Si", "Si", "Si", "Si", "Si", "Si", "Si", "Si", "Co", "Si", "Si", "Co", "Co", "Co", "Si", "Si", "Si", "Si", "Si", "Si", "Si", "Si", "Co", "Co", "Co", "Co", "V", "V", "V", "V", "V", "V", "V", "V", "Co", "Co", "Co", "Co", "Si", "Si", "Si", "Si", "Si", "Si", "Si", "Si", "Co", "Co", "Co", "Co", "V", "V", "V", "V", "V", "V", "V", "V", "Co", "Co", "Co", "Co", "Si", "Si", "Si", "Si", "Si", "Si", "Si", "Si", "Co", "Co", "Co", "Co", "V", "V", "V", "V", "V", "V", "V", "V", "Co", "Co", "Co", "Co", "Si", "Si", "Si", "Si", "Si", "Si", "Si", "Si"], "cartesian_positions_angstrom": [[-1.696, 3.954, -15.619], [-8.424, 3.982, -15.587], [-1.673, 0.576, -15.61], [-8.407, 0.632, -15.565], [-11.132, 0.66, -14.905], [-4.373, 3.991, -14.942], [-4.343, 0.553, -14.91], [-11.09, -2.689, -14.846], [-13.324, 2.314, -14.636], [-6.624, -1.034, -14.626], [-6.61, 2.274, -14.601], [-13.35, -1.037, -14.606], [-2.418, 2.274, -13.942], [-9.171, 2.261, -13.873], [-9.319, -0.94, -13.854], [-2.651, 5.526, -13.896], [-1.237, 4.033, -13.377], [-8.021, 4.072, -13.34], [-1.34, 0.511, -13.307], [-7.919, 0.564, -13.253], [-4.476, 2.295, -13.25], [-11.241, 2.265, -13.043], [-11.433, -0.94, -13.009], [-4.801, -1.134, -12.972], [-12.748, -2.74, -12.512], [-5.97, 3.63, -12.445], [-12.683, 0.802, -12.373], [-10.101, 3.997, -12.268], [-3.479, 0.531, -12.297], [-6.024, 0.952, -12.019], [-0.586, 2.347, -11.83], [-7.796, 2.408, -11.718], [-2.328, 5.41, -11.497], [-9.39, -0.716, -11.496], [-0.054, 5.846, -10.888], [-4.574, 2.365, -10.88], [-11.177, 0.684, -10.613], [-11.592, -2.221, -10.623], [-2.398, 3.206, -10.502], [-7.341, -0.196, -10.495], [-9.741, 2.665, -10.437], [-5.936, 4.59, -10.453], [-4.47, -0.188, -10.443], [0.041, 6.573, -8.463], [-11.51, 0.037, -8.32], [-5.751, 3.46, -8.31], [-11.565, -2.22, -7.541], [-9.596, 3.335, -8.191], [-1.935, 3.341, -8.212], [-7.678, 0.082, -8.197], [-3.875, 0.065, -8.186], [-1.865, 1.087, -7.527], [0.023, 4.436, -7.478], [-7.684, 4.5, -7.443], [-5.774, 1.211, -7.445], [-3.841, 4.485, -7.427], [-9.627, 1.127, -7.411], [-7.693, 4.442, -5.104], [-3.846, 4.442, -5.104], [-5.77, 1.11, -5.104], [0.0, 4.442, -5.104], [-1.923, 1.11, -5.104], [-9.616, 1.11, -5.104], [-11.539, -2.221, -5.104], [-5.77, -1.11, -4.318], [-1.923, 5.552, -4.318], [-3.846, 2.221, -4.318], [-11.539, 2.221, -4.318], [0.0, 2.221, -4.318], [-7.693, 2.221, -4.318], [-9.616, -1.11, -4.318], [-5.77, -1.11, -1.963], [-1.923, 5.552, -1.963], [-3.846, 2.221, -1.963], [-11.539, 2.221, -1.963], [0.0, 2.221, -1.963], [-7.693, 2.221, -1.963], [-9.616, -1.11, -1.963], [-3.846, 0.0, -1.178], [0.0, 6.662, -1.178], [-1.923, 3.331, -1.178], [-9.616, 3.331, -1.178], [-11.539, 0.0, -1.178], [-5.77, 3.331, -1.178], [-7.693, 0.0, -1.178], [-3.846, 0.0, 1.178], [0.0, 6.662, 1.178], [-1.923, 3.331, 1.178], [-9.616, 3.331, 1.178], [-11.539, 0.0, 1.178], [-5.77, 3.331, 1.178], [-7.693, 0.0, 1.178], [-1.923, 1.11, 1.963], [-11.539, -2.221, 1.963], [0.0, 4.442, 1.963], [-7.693, 4.442, 1.963], [-9.616, 1.11, 1.963], [-3.846, 4.442, 1.963], [-5.77, 1.11, 1.963], [-1.923, 1.11, 4.318], [-11.539, -2.221, 4.318], [0.0, 4.442, 4.318], [-7.693, 4.442, 4.318], [-9.616, 1.11, 4.318], [-3.846, 4.442, 4.318], [-5.77, 1.11, 4.318], [0.0, 2.221, 5.104], [-9.616, -1.11, 5.104], [-11.539, 2.221, 5.104], [-5.77, -1.11, 5.104], [-7.693, 2.221, 5.104], [-1.923, 5.552, 5.104], [-3.846, 2.221, 5.104], [-7.74, 2.177, 7.425], [-1.876, 5.479, 7.441], [-11.428, 2.226, 7.421], [-3.85, 2.232, 7.437], [-9.565, -1.143, 7.451], [-13.473, -1.063, 7.552], [-5.83, -1.044, 7.554], [-13.394, 3.302, 8.109], [-5.826, 3.343, 8.239], [-3.748, -0.026, 8.294], [-11.411, 0.003, 8.304], [-9.555, 3.34, 8.341], [-1.995, 3.303, 8.438], [-7.809, 0.03, 8.451], [-4.377, 4.766, 10.075], [-10.688, 1.524, 10.146], [-3.995, 1.502, 10.19], [-9.534, -0.372, 10.226], [-0.071, 6.542, 10.41], [-6.793, 3.13, 10.436], [-2.731, 3.287, 10.621], [-2.735, -0.285, 10.699], [-9.249, 3.199, 10.618], [-8.141, 1.23, 11.024], [-1.473, 1.587, 11.154], [-8.07, -1.675, 11.217], [-1.234, 4.701, 11.231], [-11.602, -0.336, 11.351], [-11.282, 3.35, 11.5], [-4.827, -0.194, 11.617], [-4.585, 3.135, 11.789], [-12.563, 1.586, 11.827], [-6.032, 1.547, 11.935], [-6.013, 4.724, 11.966], [-12.854, -1.936, 12.01], [-10.049, 1.429, 12.711], [-3.29, 1.402, 12.843], [-10.035, -1.772, 12.753], [-3.247, 4.868, 12.795], [-7.885, 3.11, 13.027], [-1.176, -0.191, 13.059], [-1.122, 3.122, 13.066], [-7.858, -0.15, 13.101], [-11.915, -0.185, 13.651], [-11.884, 3.146, 13.723], [-5.184, -0.203, 13.788], [-5.179, 3.153, 13.862], [-13.19, -1.863, 14.282], [-6.467, 1.483, 14.283], [-13.188, 1.488, 14.214], [-6.507, 4.8, 14.278], [-9.864, -0.17, 14.572], [-3.095, 3.151, 14.597], [-9.847, 3.145, 14.531], [-3.113, -0.198, 14.65], [-1.799, 1.479, 15.107], [-8.548, 1.49, 15.073], [-1.789, 4.809, 15.107], [-8.563, -1.85, 15.08], [-11.21, -1.852, 15.786], [-4.49, 1.489, 15.817], [-11.234, 1.487, 15.775], [-4.505, 4.805, 15.815], [0.004, 3.155, 16.075], [-6.736, 3.145, 16.117], [-0.0, 6.46, 16.084], [-6.735, -0.191, 16.102], [-9.409, -0.181, 16.79], [-2.669, 3.145, 16.821], [-9.414, 3.143, 16.782], [-2.666, -0.186, 16.843], [-1.369, 1.483, 17.352], [-8.114, 1.482, 17.331], [-1.372, 4.805, 17.354], [-8.123, -1.853, 17.336], [-11.479, -0.187, 17.597], [-4.741, 3.152, 17.629], [-11.483, 3.141, 17.597], [-4.75, -0.182, 17.624], [-12.77, -1.855, 18.146], [-6.043, 1.487, 18.15], [-12.77, 1.477, 18.144], [-6.049, 4.814, 18.149], [-10.109, -1.867, 18.843], [-3.369, 1.485, 18.866], [-10.102, 1.482, 18.836], [-3.362, 4.824, 18.868], [-1.118, 3.152, 19.176], [-7.853, 3.141, 19.153], [-1.116, -0.187, 19.167], [-7.836, -0.179, 19.137], [-11.919, -0.197, 19.843], [-5.18, 3.16, 19.862], [-11.906, 3.147, 19.848], [-5.173, -0.183, 19.867], [-13.213, -1.857, 20.393], [-6.453, 1.49, 20.39], [-13.19, 1.483, 20.391], [-6.486, 4.817, 20.382], [-9.832, -0.197, 20.614], [-3.12, 3.169, 20.676], [-9.828, 3.123, 20.663], [-3.097, -0.172, 20.691]]}}, {"contact_face": "(101)", "contact_strains_percent": [6.9, -5.3], "area_angstrom2": 64.1, "formula": "Co30Si108V24", "electron_barrier_eV": 0.51, "hole_barrier_eV": 0.61, "interface_energy_J_per_m2": 1.36, "rough_electron_barriers_at_the_semiconductors_upper_and_lower_faces_from_the_field_in_its_middle_eV": [0.63, 0.38], "depth_of_the_deepest_atom_whose_bonding_differs_from_the_bulks_angstrom": 3.8, "k_mesh": [4, 4, 1], "largest_force_eV_per_angstrom": 0.031, "relaxation_settled": true, "thickest_mixed_layer_angstrom": 0.8, "contact_atoms": 82, "contact_atoms_over_3.6_angstrom_from_the_semiconductors": 48, "structure_from_the_learned_potential": {"lattice_angstrom": [[0.0, 6.662, 0.0], [-9.616, -3.331, 0.0], [0.252, 2.546, 39.474]], "species": ["Si", "V", "V", "Si", "V", "V", "Co", "Co", "Si", "Co", "Si", "Co", "Si", "Co", "Si", "Si", "Si", "Si", "Si", "Co", "Si", "Si", "Si", "Si", "Si", "Si", "Si", "Si", "Si", "Si", "Si", "Si", "Si", "Si", "Si", "Si", "Si", "Si", "Si", "Si", "Si", "Si", "Si", "Si", "Si", "Si", "Si", "Si", "Si", "Si", "Si", "Si", "Si", "Si", "Si", "Si", "Si", "Si", "Si", "Si", "Si", "Si", "Si", "Si", "Si", "Si", "Si", "Si", "Si", "Si", "Si", "Si", "Si", "Si", "Si", "Si", "Si", "Si", "Si", "Si", "Si", "Si", "Si", "Si", "Si", "Si", "Si", "Si", "Si", "Si", "Si", "Si", "Si", "Si", "Si", "Co", "Si", "Co", "Co", "Si", "Si", "Co", "Co", "Co", "Si", "Si", "Co", "Co", "V", "V", "Si", "Si", "V", "V", "Si", "Si", "V", "V", "V", "V", "Co", "Co", "Si", "Si", "Co", "Co", "Co", "Co", "Si", "Si", "Co", "Co", "V", "V", "V", "V", "Si", "Si", "Si", "Si", "V", "V", "V", "V", "Co", "Co", "Si", "Si", "Co", "Co", "Co", "Co", "Si", "Si", "Co", "Co", "V", "V", "V", "V", "Si", "Si"], "cartesian_positions_angstrom": [[-8.464, 3.577, -12.929], [-0.766, 5.231, -12.909], [-0.753, 1.976, -12.845], [-8.427, 0.264, -12.838], [-5.841, 3.58, -12.759], [-5.871, 0.258, -12.636], [-3.568, 5.294, -12.11], [-3.577, 1.888, -12.087], [-2.042, 0.258, -11.649], [-7.672, -1.485, -11.598], [-2.218, 3.597, -11.515], [-7.607, 1.98, -11.589], [-5.511, -1.578, -10.857], [-9.547, -3.08, -10.779], [-5.457, 2.132, -10.781], [-0.032, 4.759, -10.614], [-4.066, 0.24, -10.463], [-0.214, 2.397, -10.404], [-7.51, 0.224, -10.264], [-3.994, 3.655, -9.99], [-7.433, 3.59, -10.06], [-1.886, 3.253, -8.549], [-0.025, 0.016, -8.447], [-5.742, 3.292, -8.352], [-3.821, 0.064, -8.162], [-7.672, 0.028, -7.995], [-3.777, 4.454, -7.593], [-0.077, 4.478, -7.487], [-7.695, -2.25, -7.444], [-1.879, 1.148, -7.464], [-5.742, 1.145, -7.383], [-7.693, -2.221, -5.104], [-3.846, 4.442, -5.104], [-5.77, 1.11, -5.104], [0.0, 4.442, -5.104], [-1.923, 1.11, -5.104], [-5.77, -1.11, -4.318], [-1.923, 5.552, -4.318], [-3.846, 2.221, -4.318], [-7.693, 2.221, -4.318], [0.0, 2.221, -4.318], [-5.77, -1.11, -1.963], [-1.923, 5.552, -1.963], [-3.846, 2.221, -1.963], [-7.693, 2.221, -1.963], [0.0, 2.221, -1.963], [-3.846, 0.0, -1.178], [0.0, 6.662, -1.178], [-1.923, 3.331, -1.178], [-5.77, 3.331, -1.178], [-7.693, 0.0, -1.178], [-3.846, 0.0, 1.178], [0.0, 6.662, 1.178], [-1.923, 3.331, 1.178], [-5.77, 3.331, 1.178], [-7.693, 0.0, 1.178], [-1.923, 1.11, 1.963], [-7.693, -2.221, 1.963], [0.0, 4.442, 1.963], [-3.846, 4.442, 1.963], [-5.77, 1.11, 1.963], [-1.923, 1.11, 4.318], [-7.693, -2.221, 4.318], [0.0, 4.442, 4.318], [-3.846, 4.442, 4.318], [-5.77, 1.11, 4.318], [0.0, 2.221, 5.104], [-5.77, -1.11, 5.104], [-7.693, 2.221, 5.104], [-1.923, 5.552, 5.104], [-3.846, 2.221, 5.104], [-7.692, 2.223, 7.451], [-0.039, 2.208, 7.458], [-3.84, 2.197, 7.461], [-5.764, -1.088, 7.466], [-1.921, 5.541, 7.478], [-5.75, 3.343, 8.191], [-7.737, -0.01, 8.203], [-9.606, 3.324, 8.254], [-1.955, 3.324, 8.292], [-3.824, -0.01, 8.317], [-5.741, 3.38, 10.519], [-7.82, 0.002, 10.537], [-9.564, 3.306, 10.622], [-2.008, 3.388, 10.678], [-3.844, -0.0, 10.715], [-5.877, 1.133, 11.162], [-7.63, -2.199, 11.35], [-1.798, 1.072, 11.515], [-0.061, 4.46, 11.542], [-3.968, 4.466, 11.681], [-1.495, 2.811, 13.278], [-6.165, 1.09, 13.429], [-6.768, -2.136, 13.559], [-2.553, -0.446, 13.666], [-0.569, 0.878, 13.714], [-3.876, 2.797, 13.747], [-0.419, 4.65, 13.779], [-4.434, 4.87, 14.152], [-8.706, -0.483, 14.212], [-8.47, 2.762, 14.338], [-4.318, 0.85, 14.596], [-6.239, 2.78, 14.931], [-6.561, -0.443, 14.99], [-2.322, 4.402, 15.176], [-2.184, 1.192, 15.339], [-0.812, 2.852, 15.687], [-0.885, 6.069, 15.758], [-8.229, -2.198, 16.128], [-8.214, 1.138, 16.182], [-5.634, 4.549, 16.255], [-5.642, 1.113, 16.412], [-3.746, 2.832, 16.407], [-3.647, -0.544, 16.453], [-9.355, -0.523, 17.665], [-9.337, 2.804, 17.657], [-1.669, 1.128, 17.73], [-1.696, 4.481, 17.641], [-6.759, 2.838, 17.79], [-6.794, -0.544, 17.846], [-4.515, 1.112, 18.343], [-4.564, 4.496, 18.288], [-3.172, 2.822, 18.823], [-3.138, -0.545, 18.881], [-8.611, 1.143, 18.925], [-8.62, -2.192, 18.917], [-0.959, 2.819, 19.586], [-0.937, 6.124, 19.59], [-6.418, 1.15, 19.664], [-6.421, -2.197, 19.678], [-5.038, 2.808, 20.193], [-5.052, -0.529, 20.197], [-2.8, 1.15, 20.655], [-2.784, 4.457, 20.664], [-7.884, 2.808, 20.84], [-7.873, -0.524, 20.846], [-0.203, 4.467, 20.863], [-0.223, 1.146, 20.847], [-3.935, 2.808, 22.156], [-3.93, -0.528, 22.141], [-5.885, 1.136, 22.142], [-5.886, 4.474, 22.145], [-1.356, 6.13, 22.343], [-1.354, 2.813, 22.351], [-8.726, 1.141, 22.809], [-8.728, -2.194, 22.794], [-7.349, 2.806, 23.3], [-7.346, -0.528, 23.31], [-3.193, 4.473, 23.422], [-3.204, 1.138, 23.415], [-5.154, 2.808, 24.082], [-5.142, -0.531, 24.066], [-1.006, 4.484, 24.184], [-1.021, 1.129, 24.149], [-9.236, 2.814, 24.665], [-9.265, -0.533, 24.62], [-6.983, 1.146, 25.138], [-6.967, -2.205, 25.133], [-2.458, -0.519, 25.405], [-2.455, 2.803, 25.361], [-4.381, 4.457, 25.361], [-4.396, 1.152, 25.353]]}, "structure_relaxed_in_r2scan": {"lattice_angstrom": [[0.0, 6.662, 0.0], [-9.616, -3.331, 0.0], [0.273, 2.522, 39.517]], "species": ["Si", "V", "V", "Si", "V", "V", "Co", "Co", "Si", "Co", "Si", "Co", "Si", "Co", "Si", "Si", "Si", "Si", "Si", "Co", "Si", "Si", "Si", "Si", "Si", "Si", "Si", "Si", "Si", "Si", "Si", "Si", "Si", "Si", "Si", "Si", "Si", "Si", "Si", "Si", "Si", "Si", "Si", "Si", "Si", "Si", "Si", "Si", "Si", "Si", "Si", "Si", "Si", "Si", "Si", "Si", "Si", "Si", "Si", "Si", "Si", "Si", "Si", "Si", "Si", "Si", "Si", "Si", "Si", "Si", "Si", "Si", "Si", "Si", "Si", "Si", "Si", "Si", "Si", "Si", "Si", "Si", "Si", "Si", "Si", "Si", "Si", "Si", "Si", "Si", "Si", "Si", "Si", "Si", "Si", "Co", "Si", "Co", "Co", "Si", "Si", "Co", "Co", "Co", "Si", "Si", "Co", "Co", "V", "V", "Si", "Si", "V", "V", "Si", "Si", "V", "V", "V", "V", "Co", "Co", "Si", "Si", "Co", "Co", "Co", "Co", "Si", "Si", "Co", "Co", "V", "V", "V", "V", "Si", "Si", "Si", "Si", "V", "V", "V", "V", "Co", "Co", "Si", "Si", "Co", "Co", "Co", "Co", "Si", "Si", "Co", "Co", "V", "V", "V", "V", "Si", "Si"], "cartesian_positions_angstrom": [[-8.476, 3.613, -12.929], [-0.777, 5.248, -12.934], [-0.768, 2.019, -12.852], [-8.418, 0.285, -12.908], [-5.895, 3.602, -12.822], [-5.827, 0.293, -12.582], [-3.517, 5.307, -12.135], [-3.526, 1.906, -12.133], [-2.01, 0.277, -11.632], [-7.659, -1.423, -11.629], [-2.189, 3.617, -11.521], [-7.611, 1.973, -11.626], [-5.458, -1.624, -10.941], [-9.525, -3.027, -10.749], [-5.404, 2.23, -10.882], [-0.032, 4.813, -10.677], [-4.069, 0.264, -10.513], [-0.31, 2.437, -10.387], [-7.607, 0.246, -10.27], [-3.947, 3.683, -9.895], [-7.383, 3.605, -10.166], [-1.866, 3.222, -8.513], [-0.008, 0.022, -8.444], [-5.762, 3.299, -8.39], [-3.831, 0.075, -8.196], [-7.681, 0.027, -7.998], [-3.777, 4.476, -7.599], [-0.07, 4.484, -7.473], [-7.699, -2.255, -7.43], [-1.876, 1.117, -7.452], [-5.747, 1.153, -7.393], [-7.693, -2.221, -5.104], [-3.846, 4.442, -5.104], [-5.77, 1.11, -5.104], [0.0, 4.442, -5.104], [-1.923, 1.11, -5.104], [-5.77, -1.11, -4.318], [-1.923, 5.552, -4.318], [-3.846, 2.221, -4.318], [-7.693, 2.221, -4.318], [0.0, 2.221, -4.318], [-5.77, -1.11, -1.963], [-1.923, 5.552, -1.963], [-3.846, 2.221, -1.963], [-7.693, 2.221, -1.963], [0.0, 2.221, -1.963], [-3.846, 0.0, -1.178], [0.0, 6.662, -1.178], [-1.923, 3.331, -1.178], [-5.77, 3.331, -1.178], [-7.693, 0.0, -1.178], [-3.846, 0.0, 1.178], [0.0, 6.662, 1.178], [-1.923, 3.331, 1.178], [-5.77, 3.331, 1.178], [-7.693, 0.0, 1.178], [-1.923, 1.11, 1.963], [-7.693, -2.221, 1.963], [0.0, 4.442, 1.963], [-3.846, 4.442, 1.963], [-5.77, 1.11, 1.963], [-1.923, 1.11, 4.318], [-7.693, -2.221, 4.318], [0.0, 4.442, 4.318], [-3.846, 4.442, 4.318], [-5.77, 1.11, 4.318], [0.0, 2.221, 5.104], [-5.77, -1.11, 5.104], [-7.693, 2.221, 5.104], [-1.923, 5.552, 5.104], [-3.846, 2.221, 5.104], [-7.683, 2.217, 7.451], [-0.03, 2.205, 7.453], [-3.825, 2.202, 7.455], [-5.755, -1.088, 7.465], [-1.907, 5.544, 7.473], [-5.736, 3.338, 8.172], [-7.731, -0.02, 8.202], [-9.591, 3.319, 8.254], [-1.94, 3.325, 8.28], [-3.808, -0.008, 8.304], [-5.706, 3.386, 10.495], [-7.801, -0.016, 10.537], [-9.533, 3.293, 10.62], [-1.987, 3.376, 10.668], [-3.807, 0.006, 10.703], [-5.848, 1.128, 11.124], [-7.595, -2.226, 11.348], [-1.746, 1.084, 11.531], [-0.05, 4.447, 11.532], [-3.943, 4.476, 11.67], [-1.533, 2.821, 13.313], [-6.098, 1.087, 13.388], [-6.717, -2.131, 13.562], [-2.554, -0.448, 13.693], [-0.616, 0.889, 13.785], [-3.895, 2.782, 13.744], [-0.443, 4.666, 13.787], [-4.44, 4.873, 14.132], [-8.756, -0.509, 14.209], [-8.509, 2.79, 14.331], [-4.333, 0.848, 14.63], [-6.293, 2.757, 14.933], [-6.602, -0.414, 14.968], [-2.339, 4.4, 15.19], [-2.231, 1.192, 15.379], [-0.846, 2.845, 15.708], [-0.907, 6.072, 15.772], [-8.272, -2.188, 16.121], [-8.272, 1.142, 16.155], [-5.676, 4.554, 16.25], [-5.661, 1.107, 16.435], [-3.78, 2.862, 16.396], [-3.675, -0.554, 16.474], [-9.374, -0.521, 17.673], [-9.34, 2.805, 17.671], [-1.674, 1.113, 17.75], [-1.705, 4.479, 17.646], [-6.758, 2.841, 17.815], [-6.802, -0.549, 17.853], [-4.535, 1.118, 18.359], [-4.592, 4.493, 18.303], [-3.185, 2.822, 18.818], [-3.153, -0.548, 18.892], [-8.626, 1.142, 18.921], [-8.63, -2.187, 18.917], [-0.965, 2.822, 19.604], [-0.943, 6.128, 19.605], [-6.43, 1.15, 19.68], [-6.432, -2.193, 19.696], [-5.041, 2.812, 20.204], [-5.055, -0.523, 20.214], [-2.817, 1.155, 20.665], [-2.792, 4.453, 20.674], [-7.891, 2.81, 20.87], [-7.885, -0.522, 20.861], [-0.212, 4.471, 20.872], [-0.232, 1.147, 20.855], [-3.936, 2.808, 22.176], [-3.923, -0.528, 22.16], [-5.876, 1.139, 22.15], [-5.877, 4.472, 22.154], [-1.348, 6.131, 22.362], [-1.352, 2.814, 22.368], [-8.721, 1.148, 22.816], [-8.723, -2.19, 22.801], [-7.341, 2.808, 23.327], [-7.343, -0.524, 23.315], [-3.186, 4.475, 23.438], [-3.193, 1.139, 23.431], [-5.14, 2.807, 24.115], [-5.126, -0.523, 24.087], [-0.993, 4.479, 24.203], [-1.006, 1.136, 24.166], [-9.242, 2.814, 24.661], [-9.247, -0.53, 24.65], [-6.971, 1.133, 25.148], [-6.966, -2.186, 25.145], [-2.428, -0.52, 25.444], [-2.44, 2.805, 25.405], [-4.374, 4.456, 25.379], [-4.379, 1.156, 25.382]]}}, {"contact_face": "(001)", "contact_strains_percent": [-2.6, -5.3], "area_angstrom2": 38.4, "formula": "Co20Si64V20", "electron_barrier_eV": 0.6, "hole_barrier_eV": 0.52, "interface_energy_J_per_m2": 1.12, "rough_electron_barriers_at_the_semiconductors_upper_and_lower_faces_from_the_field_in_its_middle_eV": [0.65, 0.55], "k_mesh": [6, 6, 1], "largest_force_eV_per_angstrom": 0.063, "relaxation_settled": true, "thickest_mixed_layer_angstrom": 0.0, "contact_atoms": 60, "contact_atoms_over_3.6_angstrom_from_the_semiconductors": 43, "structure_from_the_learned_potential": {"lattice_angstrom": [[0.0, 6.662, 0.0], [-5.77, -3.331, 0.0], [1.974, 4.313, 40.071]], "species": ["Co", "Co", "Si", "Si", "V", "V", "V", "V", "Si", "Si", "Co", "Co", "Si", "Si", "Si", "Si", "Si", "Si", "Si", "Si", "Si", "Si", "Si", "Si", "Si", "Si", "Si", "Si", "Si", "Si", "Si", "Si", "Si", "Si", "Si", "Si", "Si", "Si", "Si", "Si", "Si", "Si", "Si", "Si", "Si", "Si", "Si", "Si", "Si", "Si", "Si", "Si", "Si", "Si", "Si", "Si", "Co", "Co", "Si", "Si", "V", "V", "V", "V", "Si", "Si", "Co", "Co", "Co", "Co", "Si", "Si", "V", "V", "V", "V", "Si", "Si", "Co", "Co", "Co", "Co", "Si", "Si", "V", "V", "V", "V", "Si", "Si", "Co", "Co", "Co", "Co", "Si", "Si", "V", "V", "V", "V", "Si", "Si", "Co", "Co"], "cartesian_positions_angstrom": [[-0.296, 3.21, -14.439], [-3.11, 1.595, -14.345], [-4.938, -1.979, -13.947], [-2.049, -0.354, -13.919], [-2.64, 3.944, -13.744], [-5.486, 2.403, -13.582], [-4.152, -0.053, -12.731], [-1.186, 1.502, -12.525], [-0.607, 3.902, -12.296], [-3.532, 2.142, -12.042], [-1.904, -1.098, -11.734], [-4.222, -2.401, -11.735], [-0.215, -0.062, -10.69], [-2.302, 3.634, -10.61], [-5.694, -0.971, -10.591], [-3.446, -0.23, -10.447], [-0.007, 6.638, -8.31], [-1.936, 3.316, -8.284], [-3.807, -0.002, -8.167], [-0.009, 4.437, -7.486], [-3.861, 4.408, -7.459], [-1.886, 1.108, -7.45], [-1.923, 1.11, -5.104], [-3.846, -2.221, -5.104], [0.0, 4.442, -5.104], [0.0, 2.221, -4.318], [-1.923, -1.11, -4.318], [-3.846, 2.221, -4.318], [0.0, 2.221, -1.963], [-1.923, -1.11, -1.963], [-3.846, 2.221, -1.963], [-3.846, 0.0, -1.178], [0.0, 6.662, -1.178], [-1.923, 3.331, -1.178], [-3.846, 0.0, 1.178], [0.0, 6.662, 1.178], [-1.923, 3.331, 1.178], [-1.923, 1.11, 1.963], [-3.846, -2.221, 1.963], [0.0, 4.442, 1.963], [-1.923, 1.11, 4.318], [-3.846, -2.221, 4.318], [0.0, 4.442, 4.318], [0.0, 2.221, 5.104], [-1.923, -1.11, 5.104], [-3.846, 2.221, 5.104], [-1.897, 5.563, 7.473], [-3.824, 2.231, 7.475], [-3.822, 0.02, 8.325], [-1.877, 3.332, 8.245], [-5.732, -1.102, 7.439], [-5.733, 3.349, 8.247], [-2.314, 0.715, 10.49], [-1.943, 3.778, 10.567], [-4.555, -0.627, 10.511], [0.183, 6.753, 10.6], [-1.468, 5.684, 11.72], [-3.818, 4.325, 11.69], [-3.038, 2.325, 12.129], [-0.048, 4.049, 12.056], [-0.658, 1.66, 12.386], [-3.583, 0.088, 12.647], [-5.018, 2.517, 13.537], [-2.078, 4.122, 13.665], [-1.52, -0.168, 13.88], [-4.412, -1.846, 13.862], [-2.584, 1.741, 14.319], [0.224, 3.367, 14.288], [-0.319, 1.079, 15.229], [-3.214, -0.594, 15.239], [-4.305, 1.298, 15.597], [-1.399, 2.95, 15.725], [-3.718, 3.626, 15.946], [-0.836, 5.291, 15.948], [-2.301, 1.109, 17.074], [0.636, 2.804, 17.076], [0.026, 0.471, 17.364], [-2.846, -1.218, 17.38], [-4.651, 1.909, 17.769], [-1.766, 3.572, 17.824], [-4.064, 4.205, 18.717], [-1.164, 5.88, 18.716], [-2.977, 2.322, 19.144], [-0.074, 3.999, 19.144], [-0.661, 1.665, 19.442], [-3.546, -0.004, 19.436], [-4.99, 2.498, 20.562], [-2.1, 4.159, 20.557], [-4.399, -1.831, 20.855], [-1.536, -0.176, 20.852], [-2.625, 1.705, 21.281], [0.282, 3.381, 21.282], [-0.323, 1.073, 22.169], [-3.207, -0.591, 22.229], [-4.3, 1.303, 22.641], [-1.402, 2.945, 22.613], [-3.689, 3.64, 22.926], [-0.859, 5.27, 22.918], [-2.274, 1.137, 24.054], [0.606, 2.786, 24.05], [0.027, 0.436, 24.265], [-2.844, -1.179, 24.403], [-4.663, 1.896, 24.78], [-1.756, 3.585, 24.754]]}, "structure_relaxed_in_r2scan": {"lattice_angstrom": [[0.0, 6.662, 0.0], [-5.77, -3.331, 0.0], [1.972, 4.325, 40.106]], "species": ["Co", "Co", "Si", "Si", "V", "V", "V", "V", "Si", "Si", "Co", "Co", "Si", "Si", "Si", "Si", "Si", "Si", "Si", "Si", "Si", "Si", "Si", "Si", "Si", "Si", "Si", "Si", "Si", "Si", "Si", "Si", "Si", "Si", "Si", "Si", "Si", "Si", "Si", "Si", "Si", "Si", "Si", "Si", "Si", "Si", "Si", "Si", "Si", "Si", "Si", "Si", "Si", "Si", "Si", "Si", "Co", "Co", "Si", "Si", "V", "V", "V", "V", "Si", "Si", "Co", "Co", "Co", "Co", "Si", "Si", "V", "V", "V", "V", "Si", "Si", "Co", "Co", "Co", "Co", "Si", "Si", "V", "V", "V", "V", "Si", "Si", "Co", "Co", "Co", "Co", "Si", "Si", "V", "V", "V", "V", "Si", "Si", "Co", "Co"], "cartesian_positions_angstrom": [[-0.275, 3.195, -14.43], [-3.101, 1.571, -14.35], [-4.929, -1.999, -13.947], [-2.045, -0.37, -13.924], [-2.614, 3.928, -13.751], [-5.481, 2.385, -13.545], [-4.144, -0.06, -12.73], [-1.198, 1.494, -12.517], [-0.605, 3.881, -12.285], [-3.533, 2.157, -12.073], [-1.895, -1.117, -11.734], [-4.229, -2.406, -11.726], [-0.245, -0.062, -10.692], [-2.332, 3.624, -10.603], [-5.686, -0.991, -10.543], [-3.426, -0.258, -10.45], [-0.017, 6.665, -8.314], [-1.938, 3.32, -8.281], [-3.822, 0.001, -8.183], [-0.011, 4.449, -7.489], [-3.857, 4.419, -7.454], [-1.896, 1.111, -7.448], [-1.923, 1.11, -5.104], [-3.846, -2.221, -5.104], [0.0, 4.442, -5.104], [0.0, 2.221, -4.318], [-1.923, -1.11, -4.318], [-3.846, 2.221, -4.318], [0.0, 2.221, -1.963], [-1.923, -1.11, -1.963], [-3.846, 2.221, -1.963], [-3.846, 0.0, -1.178], [0.0, 6.662, -1.178], [-1.923, 3.331, -1.178], [-3.846, 0.0, 1.178], [0.0, 6.662, 1.178], [-1.923, 3.331, 1.178], [-1.923, 1.11, 1.963], [-3.846, -2.221, 1.963], [0.0, 4.442, 1.963], [-1.923, 1.11, 4.318], [-3.846, -2.221, 4.318], [0.0, 4.442, 4.318], [0.0, 2.221, 5.104], [-1.923, -1.11, 5.104], [-3.846, 2.221, 5.104], [-1.916, 5.557, 7.472], [-3.84, 2.225, 7.478], [-3.834, 0.01, 8.319], [-1.879, 3.322, 8.249], [-5.733, -1.094, 7.428], [-5.747, 3.355, 8.246], [-2.289, 0.735, 10.464], [-1.902, 3.79, 10.564], [-4.549, -0.642, 10.515], [0.2, 6.799, 10.6], [-1.451, 5.7, 11.71], [-3.78, 4.342, 11.7], [-3.022, 2.333, 12.12], [-0.034, 4.061, 12.077], [-0.644, 1.67, 12.41], [-3.563, 0.08, 12.637], [-4.99, 2.522, 13.49], [-2.054, 4.114, 13.655], [-1.501, -0.18, 13.887], [-4.392, -1.849, 13.876], [-2.568, 1.73, 14.307], [0.256, 3.365, 14.293], [-0.313, 1.086, 15.226], [-3.204, -0.583, 15.232], [-4.297, 1.306, 15.591], [-1.392, 2.952, 15.712], [-3.714, 3.624, 15.951], [-0.839, 5.285, 15.957], [-2.298, 1.119, 17.072], [0.627, 2.809, 17.077], [0.034, 0.466, 17.367], [-2.845, -1.214, 17.381], [-4.648, 1.904, 17.779], [-1.766, 3.572, 17.826], [-4.052, 4.203, 18.724], [-1.156, 5.876, 18.719], [-2.971, 2.318, 19.156], [-0.072, 3.996, 19.157], [-0.647, 1.659, 19.458], [-3.535, -0.012, 19.452], [-4.977, 2.49, 20.575], [-2.092, 4.153, 20.568], [-4.399, -1.834, 20.874], [-1.53, -0.178, 20.866], [-2.612, 1.705, 21.305], [0.287, 3.378, 21.307], [-0.325, 1.072, 22.201], [-3.204, -0.594, 22.25], [-4.294, 1.298, 22.667], [-1.403, 2.949, 22.641], [-3.698, 3.642, 22.958], [-0.862, 5.279, 22.948], [-2.269, 1.137, 24.086], [0.6, 2.785, 24.077], [0.035, 0.438, 24.307], [-2.846, -1.178, 24.44], [-4.661, 1.895, 24.817], [-1.758, 3.587, 24.794]]}}], "notes_on_the_results": {"notes": ["the chemical potentials given are in the middle of the range that the two crystals allow; the search could add or remove atoms at those, as if from a reservoir, and the interface energy includes what that gained; had the two crystals been their only source, with pure elements left over, the same cells would give about 1.8 J/m², or less if those elements reacted in turn"]}, "run_times": ["structure search with the learned potential PET-MAD, 4 runs (104 to 216 atoms): 580 to 1,425 s each on 16 vCPUs (AMD EPYC, Intel Xeon).", "r²SCAN relaxation in our DFT code, 4 runs (104 to 216 atoms): 68 to 187 s each on 16 vCPUs (AMD EPYC, Intel Xeon).", "r²SCAN single point in our DFT code (198 atoms): 781 s on 16 vCPUs (AMD EPYC).", "r²SCAN single point in our DFT code, 3 runs (104 to 216 atoms): 135 to 232 s each on 16 vCPUs (AMD EPYC, Intel Xeon)."]}